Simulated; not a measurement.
{"formula": "RbScO2", "space_group": "R-3m", "property": "refractive index and optical absorption", "method": {"name": "r²SCAN by independent particles, moved to HSE06's gap, without excitons, local fields, phonons or spin–orbit coupling", "program": "dft", "known_error": "In our tests on 54 crystals with direct gaps over 1.2 eV, it missed the refractive index measured below the gap by 3% on average, while Abbe numbers were about a quarter too high, and absorption near the edge was often only half the measured."}, "notes": ["Coordinates of k are in the reciprocal axes of the conventional cell.", "The remaining notes are on the crystal's structure and ground state.", "The gap in r²SCAN is typically 20 to 30% too narrow, by our tests."], "values": {"refractive_index_at_long_wavelengths": 1.89, "electronic_permittivity": 3.56, "refractive_index_at_589_nm": 1.92, "refractive_index_at_589_nm_by_polarisation": {"across c": 1.95, "along c": 1.86}, "birefringence_at_long_wavelengths": 0.077, "birefringence_at_589_nm": 0.082, "abbe_number": 40, "onset_of_direct_absorption_at_1_per_μm_eV": 5.33, "onset_above_band_gap_eV": 0.41, "onset_of_direct_absorption_at_10_per_μm_eV": 5.73, "direct_absorption_at_589_nm_per_μm": 0, "efficiency_of_an_ideal_solar_cell_0.5_μm_thick_by_direct_absorption_percent": 0.0}, "structure": {"cell": {"a": 3.25, "c": 19.21}, "sites": [["Rb", "3a", 0, 0, 0], ["Sc", "3b", 0, 0, 0.5], ["O", "6c", 0, 0, 0.2226]], "relaxed_in": "r²SCAN", "starting_structure": "a calculated one from the Materials Project"}, "ground_state": {"method": "r²SCAN", "program": "dft", "energy_above_hull_meV_per_atom": 0, "magnetic_order": "none"}, "notes_on_the_results": {"notes": ["Every transition is moved up by 1.11 eV, which makes the least direct gap 5.32 eV, as in HSE06. The band gap in HSE06 is 4.92 eV, and without phonons nothing is absorbed between the two.", "The transition across r²SCAN's least direct gap, at the zone-boundary point k = (0, 0.5, 1), is weak: its Kane energy 2|p|²/m is 0.91 eV, as a mean over polarisations (0.44 across c and 1.9 along c). The first transition at that point whose mean Kane energy is 1 eV or more lies 2.53 eV higher.", "The polarisations' onsets lie close together: their spread, from where one reaches 1 per μm to where all do, is 0.03 eV.", "Up to 12 eV, the mean ε₂, smoothed, has peaks of 4.0 at 6.7 eV and 7.6 at 9.9 eV.", "The onsets share the error of HSE06's gap. In our tests on crystals other than halides to which it gave 4 to 6 eV, HSE06 missed 14 measured band gaps by 0.4 eV on average, nearly always too narrow, and 28 edges of absorption by as much, either way."]}, "run_times": {"this_property": ["HSE06 single point with band energies (4 atoms, 100 k-points, bands at 3 k-points): 6 s on 16 vCPUs (AMD EPYC).", "r²SCAN single point with independent-particle optics, 2 runs (4 atoms, 338 k-points): 3 s (1 k-point for the optics, 13 empty bands) and 43 s (19 empty bands) on 4 vCPUs (AMD EPYC).", "Together these used 4.7 vCPU-minutes."]}}